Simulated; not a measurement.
{"formula": "Ca3Fe4P4", "space_group": "I-43m", "property": "magnetocrystalline anisotropy and orbital moments", "method": {"name": "r²SCAN with spin–orbit coupling, by second variation with a local stand-in for r²SCAN's exchange–correlation kernel in the spins' response", "program": "dft", "known_error": "We haven't tested its orbital moments against measurements."}, "notes": ["The crystal and its order are cubic, so to second order in the coupling no direction is favoured. The fourth-order constant that is left isn't calculated.", "Orbital moments are means over a site's atoms, within atomic spheres, in second variation, and positive where parallel to the atom's spin.", "The finest k-mesh has 54 points, with 199 empty bands and a smearing of 0.05 eV.", "The remaining notes are on the crystal's structure and ground state.", "r²SCAN puts the magnetic metals Cr, Fe and Co too low in energy beside many of their compounds, so one that has been made can seem unstable, most of all where that element is among its competing phases.", "r²SCAN's large moments can open a gap in a chalcogenide or pnictide of Fe, Co or Ni that is really a metal, as FeSe is, though a real gap may also be over twice as wide.", "r²SCAN can choose the wrong magnetic order, or give one to a crystal that really has none."], "structure": {"cell": {"a": 7.148}, "sites": [["Ca", "6b", 0, 0.5, 0.5], ["Fe", "8c", 0.1328, 0.1328, 0.1328], ["P", "8c", 0.3132, 0.3132, 0.3132]], "relaxed_in": "r²SCAN", "starting_structure": "a calculated one from the Alexandria database"}, "values": {"anisotropy_constant_MJ_per_m3": null, "orbital_moments_μB": {"spins along a": {"Fe": 0.044}}}, "ground_state": {"method": "r²SCAN", "program": "dft", "energy_above_hull_meV_per_atom": 56, "magnetic_order": "antiferromagnetic"}, "notes_on_the_results": {"notes": ["In the calculated order, spins are parallel out to 2.69 Å, and opposed in all of the Fe–Fe pairs at 4.29 Å and in none at 5.58 Å. The real crystal's pattern can be another.", "Spin–orbit coupling is added to the collinear state by second variation. In r²SCAN the spin moments within atomic spheres are Fe ±2.28 μB. Without spin–orbit coupling, and on a rough k-mesh, the gap is about 0.5 eV."]}, "run_times": {"this_property": ["r²SCAN single point with force-theorem magnetic anisotropy (22 atoms, 54 k-points, spin-polarised): 2.9 min on 4 vCPUs (AMD EPYC)."]}}